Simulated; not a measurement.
{"formula": "Ti2Zn", "space_group": "Cmcm", "property": "optical response and colour of a metal", "method": {"name": "r²SCAN", "program": "dft", "known_error": "In our tests on 21 metals, its reflectance near 633 nm missed the measured one by 4 percentage points in the median, but by 19 to 28 in copper, TiN and AuAl₂, and in an earlier test by 38 in VN."}, "notes": ["The spectrum is that of independent particles, without local fields or spin–orbit coupling. The free electrons' damping isn't calculated, but taken as 0.1 eV. The transitions between bands are smeared by 0.1 eV, and their lifetimes, which would smooth peaks and dips, are left out.", "A reflectance is a flat surface's at normal incidence, and the colour is that of its mirror reflection in daylight. They and ε are means over polarisations. The film is free-standing and has that mean ε, and the sunlight is AM1.5G. The sphere is far smaller than the wavelength, and a value for a range is a mean over photon energy. The dip is the lowest clear local minimum from 390 to 750 nm, and its place is only rough.", "These are the figures of the magnetic order that is given, and can change much with that order. The plasma energy and colour can be far off if the moments are false.", "The lowest plasmon is taken as the first energy at which ε₁ rises through zero with an ε₂ under 2, or under 5 if that zero is sharp. The strongest peak of energy loss can lie far higher. Over 8 eV ε₁ often grazes zero, so the plasmon can be many eV wide, and another zero could have counted. Its energy hasn't been tested against measurement.", "The remaining notes are on the crystal's structure and ground state.", "r²SCAN can give a metal moments that are too large, or that the real one lacks, and can choose the wrong order."], "caution": "The crystal's structure or ground state is in some doubt; see the notes after the results.", "structure": {"cell": {"a": 2.815, "b": 14.898, "c": 4.594}, "sites": [["Ti", "4c", 0, 0.1101, 0.25], ["Ti", "4c", 0, 0.7821, 0.25], ["Zn", "4c", 0, 0.4486, 0.25]], "relaxed_in": "r²SCAN", "starting_structure": "a calculated one from the Open Quantum Materials Database"}, "values": {"unscreened_plasma_energy_of_free_electrons_eV": 2.15, "least_unscreened_plasma_energy_over_polarisations_eV": 1.46, "polarisation_of_plasmon_and_onset": "along c", "lowest_plasmon_eV": 14.86, "interband_onset_eV": null, "reflectance_percent": {"450 nm": 59, "550 nm": 57, "633 nm": 53, "650 nm": 54}, "permittivity_at_633_nm": {"ε1": 4.4, "ε2": 23}, "dip_in_reflectance": {"wavelength_nm": 630, "reflectance_percent": 53}, "interband_ε2": {"0.5 eV": 62, "0.75 eV": 53, "1 eV": 48, "1.25 eV": 36, "1.5 eV": 27, "2 eV": 24, "3 eV": 16, "5 eV": 6.7}, "colour_CIELAB": {"L*": 80, "a*": -1, "b*": -2, "C*": 2}, "sunlight_absorbed_by_an_opaque_piece_percent": 41, "daylight_through_a_10_nm_film_percent": 17, "width_of_hyperbolic_range_eV": 0.0, "absorption_of_a_small_sphere_in_water_um2_per_um3": {"400 to 700 nm": 12, "700 to 1350 nm": 4.3}, "mean_interband_ε2_from_800_to_2500_nm": 44}, "ground_state": {"method": "r²SCAN", "program": "dft", "energy_above_hull_meV_per_atom": 31, "magnetic_order": "antiferromagnetic"}, "notes_on_the_results": {"notes": ["The free electrons' plasma energy is 2.15 eV (2.3 along a, 1.5 along b and 2.5 along c). The plasmon is given for light polarised along c, where the crystal conducts best. That polarisation's ε₁ first rises through zero at 0.16 eV, but with an ε₂ of 201 that is too damped to count as a plasmon. The lowest zero that is sharp, or has little loss, is the plasmon at 14.86 eV.", "Up to 8 eV, the mean ε₂ of the transitions between bands has a local peak of 8.2 at 5.9 eV. For light polarised along c, the ε₂ of the transitions between bands is already over 1 at 0.3 eV, the lowest energy that is looked at, so no onset is given. A clear window, in which it stays under 1 just above the plasmon, is looked for only where the plasmon lies under 5 eV.", "At 633 nm, depending on the polarisation, it reflects 57% along a, 53% along b and 50% along c, a contrast of 7 points.", "The absorption of a small sphere of it in water has no strong, clear peak between 0.5 and 5 eV, but rises to 79 μm² per μm³ by 5 eV. The sphere's plasmon needs ε₁ near −3.5 and a small ε₂.", "From 0.45 eV to 1.65 eV, ε₁ is negative for one polarisation and positive for another, and that is the widest of several such stretches. But to count as hyperbolic it has to be larger in size than ε₂ in both, and no such range is 0.05 eV wide. Within that stretch it comes nearest at 1.16 eV, where ε is 12 + 35i along a, 3.7 + 47i along b and −9.4 + 36i along c.", "The remaining notes are on the crystal's structure and ground state.", "The crystal lies 31 meV per atom above another structure of this formula, one from the Materials Project in space group I4/mmm."]}, "run_times": {"this_property": ["r²SCAN single point with independent-particle optics (6 atoms, 972 k-points, 87 bands, k·p interpolation between the k-points, spin-polarised): 3.8 min on 4 vCPUs (AMD EPYC)."]}}